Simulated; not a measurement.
{"formula": "Hf3Mn2Zn", "space_group": "P4/mmm", "property": "relaxed structure and formation energy", "method": {"name": "r²SCAN", "program": "dft", "known_error": "On magnetic metals in our tests, it missed measured formation enthalpies by 0.08 eV per atom and volumes by 2% on average. Its competing phases and elements may have used any of our builds. Put on one zero, their energies agreed within 0.13 meV per atom in nine of ten, but about one magnetic run in fifty ended in another state."}, "notes": ["A learned potential took the relaxation's first steps, and DFT finished it. No distortion of lower symmetry was looked for, except any that an order of spins or orbitals brings, so the crystal may be unstable against one.", "The values with spin–orbit coupling rest on a further run, with no atom moved and the spins started along c. All the others leave it out.", "The hull is built from a list of measured and predicted phases of these elements, in the same method. Most of those were relaxed by a learned potential and then loosely by DFT, which in a few left the potential's cell as it was.", "In our tests the cohesive energies of 22 transition metals missed by 0.4 eV per atom on average, and a compound carries its elements' errors in proportion.", "The states at the Fermi level are averaged over about 0.1 eV.", "A label such as Hf1 counts that element's sites, in the structure's order.", "The formation energy is relative to hcp Hf, antiferromagnetic δ-Mn (lower in r²SCAN than its usual form) and hcp Zn.", "Our list of phases has no other structure of this formula, so none was compared.", "r²SCAN can give a metal moments that are too large, or that the real one lacks, and can choose the wrong order.", "r²SCAN's large moments on Mn made several metals' volumes over 5% too large in our tests."], "caution": "Some of these results are doubtful; see the notes after them.", "values": {"formation_energy_eV_per_atom": -0.093, "energy_above_hull_meV_per_atom": 104, "cohesive_energy_eV_per_atom": 4.6, "band_gap_eV": 0.0, "states_at_fermi_level_per_eV_per_atom": 1.05, "unenhanced_sommerfeld_coefficient_mJ_per_K2_per_mol_of_atoms": 2.47, "density_g_per_cm3": 11.16, "volume_Å3_per_atom": 17.63, "magnetic_order": "ferrimagnetic", "kind_of_order_is_decided_in_this_method": false, "net_moment_μB_per_formula_unit": 3.69, "formation_energy_with_spin_orbit_eV_per_atom": -0.101, "band_gap_with_spin_orbit_eV": 0.0, "states_at_fermi_level_with_spin_orbit_per_eV_per_atom": 1.04, "dimensions_of_bonding": 3, "is_polar": false, "nearest_neighbours_Å": {"Hf–Mn": 2.82, "Hf–Zn": 2.86}, "neighbours": {"Hf1": "8 Mn at 2.83 Å and 6 Hf (2 at 3.22 and 4 at 3.29 Å)", "Hf2": "4 Mn at 2.82 Å, 4 Zn at 2.86 Å and 6 Hf (1 at 3.22, 4 at 3.29 and 1 at 3.34 Å)", "Mn": "8 Hf (4 at 2.82 and 4 at 2.83 Å), 5 Mn (1 at 3.24 and 4 at 3.29 Å) and 1 Zn at 3.27 Å", "Zn": "8 Hf at 2.86 Å, 2 Mn at 3.27 Å and 4 Zn at 3.29 Å"}, "lowest_mixture_of_other_formulas": [{"formula": "HfMn2", "space_group": "P6_3/mmc", "share_of_atoms": 0.5, "formation_energy_eV_per_atom": -0.192, "structure_is_from": "the Materials Project"}, {"formula": "Hf2Zn", "space_group": "I4/mmm", "share_of_atoms": 0.5, "formation_energy_eV_per_atom": -0.202, "structure_is_from": "the Materials Project"}], "energy_above_that_mixture_meV_per_atom": 104}, "structure": {"cell": {"a": 3.289, "c": 9.779}, "sites": [["Hf", "1a", 0, 0, 0], ["Hf", "2g", 0, 0, 0.3292], ["Mn", "2h", 0.5, 0.5, 0.1656], ["Zn", "1d", 0.5, 0.5, 0.5]], "relaxed_in": "r²SCAN", "before_relaxation": {"source": "a calculated one from the Alexandria database", "space_group": "P4/mmm", "cell": {"a": 3.194, "c": 9.797}, "sites": [["Hf", "1a", 0, 0, 0], ["Hf", "2g", 0, 0, 0.3149], ["Mn", "2h", 0.5, 0.5, 0.1666], ["Zn", "1d", 0.5, 0.5, 0.5]]}}, "notes_on_the_results": {"notes": ["The magnetic order is undecided, since the lowest states are too close to rank with confidence."]}, "run_times": {"relaxation_and_ground_state": ["The learned potential PET-OMat, first guess at the structure, which DFT may not use (6 atoms): 8 s on 4 vCPUs (AMD EPYC).", "r²SCAN single point, 28 runs: from 10 s (6 atoms, 100 k-points, spin-polarised) to 78 s (12 atoms, 192 k-points, spin-polarised, light settings) on 4 vCPUs (AMD EPYC), summing to 16 min.", "r²SCAN single point, 3 runs (spin-polarised): from 15 s (12 atoms, 484 k-points) to 52 s (24 atoms, 128 k-points, light settings) on 16 vCPUs (AMD EPYC), summing to 84 s.", "r²SCAN relaxation, 4 runs: from 9 s (6 atoms, 968 k-points, 5 steps) to 19 s (6 atoms, 324 k-points, spin-polarised, 11 steps) on 16 vCPUs (AMD EPYC), summing to 58 s.", "r²SCAN single point, 5 runs (spin-polarised, light settings): from 28 s (6 atoms, 288 k-points) to 6.5 min (12 atoms, 144 k-points) on 4 vCPUs (AMD EPYC), summing to 15 min.", "r²SCAN single point with band energies (6 atoms, 864 k-points, bands at 205 k-points, spin-polarised): 15 s on 16 vCPUs (AMD EPYC).", "r²SCAN single point with density of states (6 atoms, 243 k-points, 1,944-point k-mesh for the density of states, spin-polarised): 12 s on 16 vCPUs (AMD EPYC).", "r²SCAN+SOC single point with density of states (6 atoms, 243 k-points, 1,944-point k-mesh for the density of states): 29 s on 16 vCPUs (AMD EPYC).", "Together these used 2.9 vCPU-hours."]}}